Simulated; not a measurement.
{"formula": "Y5Rh2Ga", "space_group": "I4/mcm", "property": "electric field gradients and quadrupole couplings", "method": {"name": "r²SCAN", "program": "dft", "known_error": "In our tests on 74 crystals, none a known magnet or with a U, 83 quadrupole couplings lay typically 10% from the measured ones, but small ones can be far off, and in four salts with nearly degenerate d orbitals Fe's Mössbauer splittings were mostly 1.6 to 3 times too large."}, "notes": ["The gradients are for atoms at rest. Vzz is the tensor's principal value of largest size. A coupling is the size of eQVzz/h, for the isotope's tabulated quadrupole moment Q (Stone, IAEA, INDC(NDS)-0833, 2021). A site's number counts its element's sites in the structure's order.", "The gradients are those of the magnetic state, whose order, uneven filling of the orbitals or slight distortion can give a site a gradient or an asymmetry that the structure's symmetry forbids. Where it makes a site's atoms differ, the largest is given. An NQR line leaves out the hyperfine field of that order, which would split it."], "caution": "Some of these results are doubtful; see the notes after them.", "values": {"sites": {"Y1": {"Vzz_1e21_V_per_m2": 4.27, "asymmetry": 0.0}, "Y2": {"Vzz_1e21_V_per_m2": 1.41, "asymmetry": 0.13}, "Rh": {"Vzz_1e21_V_per_m2": -6.41, "asymmetry": 0.3}, "Ga": {"Vzz_1e21_V_per_m2": -0.13, "asymmetry": 0.0, "Vzz_axis": "along c (towards a neighbouring Y)", "isotope": "69Ga", "quadrupole_coupling_size_MHz": 0.52, "highest_NQR_line_MHz": 0.26}}}, "structure": {"cell": {"a": 7.646, "c": 13.385}, "sites": [["Y", "4c", 0, 0, 0], ["Y", "16l", 0.1617, 0.6617, 0.1398], ["Rh", "8h", 0.3624, 0.8624, 0], ["Ga", "4a", 0, 0, 0.25]], "relaxed_in": "r²SCAN", "starting_structure": "a calculated one from the Alexandria database"}, "ground_state": {"method": "r²SCAN", "program": "dft", "energy_above_hull_meV_per_atom": 30, "magnetic_order": "ferromagnetic"}, "notes_on_the_results": {"notes": ["At Ga, a coarser mesh of k-points changes the gradient by 12%.", "By Löwdin's projections, Ga's p orbital along the axis of Vzz holds 0.94 electrons, and the two across it 0.94 each on average. These counts move charge from anions to cations, so they compare only between sites with like neighbours, and to about 0.03 electron. In our tests an imbalance of under 0.2 electron followed the gradient poorly.", "At Y1, Y2 and Rh, a coarser mesh of k-points may change the gradient by up to a quarter, or by 0.04 × 10²¹ V/m² where it is small.", "The remaining notes are on the crystal's structure and ground state.", "DFT often gives a metal weak moments that the real one lacks, so this one's may not be real."]}, "run_times": {"this_property": ["r²SCAN single point with electric field gradients, 2 runs (16 atoms, spin-polarised): 36 s (245 k-points) and 62 s (600 k-points) on 16 vCPUs (AMD EPYC).", "r²SCAN single point (16 atoms, 245 k-points, spin-polarised): 48 s on 16 vCPUs (AMD EPYC).", "Together these used 39 vCPU-minutes."]}}